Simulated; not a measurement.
{"formula": "Ag2MnSb2S6", "space_group": "C2/m", "property": "phonon spectrum", "method": {"name": "harmonic phonons by finite displacements in r²SCAN", "program": "The DFT code for the forces and phonopy 4.13 for the dynamical matrices, with our own scripts for the force constants, their interpolation and the sums", "known_error": "In our tests on crystals that r²SCAN makes magnetic metals, the highest optical frequency at Γ, without any longitudinal shift, was typically 4% from the measured one and at worst 19% (12 crystals), but it gave a stable ferromagnet (hcp Co) a large imaginary mode in two programs. Those tests had phonopy's usual interpolation, and not this one, which hasn't been tested against measurement. It's least sure for the softest sound waves, which it can make too stiff or too soft, and so for the displacements, above all in layers, chains or molecules."}, "notes": ["The force constants are from frozen waves at 6 distinct wavevectors, on a superlattice that is at least 13 Å across. The softest waves were calculated again with more k-points.", "The electrons are smeared by 0.15 eV, which weakens any anomaly that comes from the Fermi surface.", "The sums over the modes are given whether or not the crystal survives to each temperature, and leave out anharmonicity, thermal expansion, the electrons' part and the spins' part.", "The k-points can move a metal's low modes far: in our tests a denser mesh raised one by half in one metal, and made a large imaginary one real in another.", "An instability that the Fermi surface causes between the calculated wavevectors could be missed, as could a weak one to a uniform strain.", "The Debye temperature is that of a Debye spectrum with the same mean frequency, and can lie far from the usual one, which rests on the sound waves.", "Wavevectors q are in the reciprocal axes of the conventional cell. After ≡ comes the shortest equivalent one.", "The values leave out spin–orbit coupling.", "The remaining notes are on the crystal's structure and ground state.", "Without a U, r²SCAN can turn an insulating sulfide or selenide with moments into a metal, as r²SCAN did GaV₄S₈ in our tests, though most such metals had no gap in HSE06 either.", "r²SCAN can give a metal moments that are too large, or that the real one lacks, and can choose the wrong order."], "caution": "The crystal's structure or ground state is in some doubt; see the notes after the results.", "structure": {"cell": {"a": 6.518, "b": 11.266, "c": 6.712, "beta": 109.91}, "sites": [["Ag", "4g", 0, 0.1695, 0], ["Mn", "2c", 0, 0, 0.5], ["Sb", "4h", 0, 0.333, 0.5], ["S", "4i", 0.2296, 0, 0.2616], ["S", "8j", 0.243, 0.1661, 0.7348]], "relaxed_in": "r²SCAN", "starting_structure": "a calculated one from the Alexandria database"}, "values": {"has_imaginary_modes": false, "highest_frequency_cm-1": 289, "optical_frequencies_at_gamma_cm-1": [63, 72, 76, 76, 81, 83, 89, 105, 122, 125, 131, 132, 145, 149, 153, 156, 166, 167, 174, 209, 216, 225, 226, 230, 235, 241, 243, 257, 265, 267], "frequencies_at_zone_boundary_cm-1": {"q = (0, 0, 1/2)": [33, 38, 60, 62, 66, 72, 82, 82, 82, 90, 91, 107, 116, 121, 130, 139, 140, 144, 155, 170, 176, 183, 200, 219, 220, 230, 232, 233, 240, 246, 251, 255, 289], "q = (1, 0, 0) ≡ (0, 1, 0)": [42, 55, 57, 62, 69, 74, 80, 86, 90, 93, 96, 99, 100, 126, 128, 136, 137, 149, 167, 174, 188, 195, 196, 203, 216, 223, 236, 238, 244, 245, 258, 258, 262], "q = (1/2, 1/2, 1/2)": [42, 52, 57, 65, 70, 74, 78, 84, 87, 91, 92, 98, 123, 127, 134, 142, 150, 156, 164, 167, 180, 188, 196, 201, 219, 223, 228, 242, 246, 248, 250, 257, 265], "q = (1, 0, 1/2) ≡ (0, 1, 1/2)": [48, 48, 57, 67, 68, 76, 80, 86, 86, 91, 95, 103, 106, 126, 131, 146, 146, 146, 159, 178, 192, 193, 194, 203, 204, 220, 221, 231, 234, 246, 251, 254, 274], "q = (1/2, 1/2, 0)": [50, 57, 60, 63, 72, 75, 80, 85, 88, 90, 94, 104, 112, 123, 128, 131, 142, 149, 154, 159, 184, 187, 203, 207, 212, 227, 227, 241, 241, 248, 252, 261, 261]}, "dispersion_cm-1": {"(ζ, 0, 0)": {"ζ = 0": [0, 0, 0, 63, 72, 76, 76, 81, 83, 89, 105, 122, 125, 131, 132, 145, 149, 153, 156, 166, 167, 174, 209, 216, 225, 226, 230, 235, 241, 243, 257, 265, 267], "ζ = 1/2*": [55, 56, 62, 64, 64, 67, 77, 85, 91, 91, 98, 105, 117, 119, 133, 141, 142, 151, 151, 162, 185, 192, 199, 204, 213, 218, 229, 237, 241, 249, 253, 257, 266], "ζ = 1": [42, 55, 57, 62, 69, 74, 80, 86, 90, 93, 96, 99, 100, 126, 128, 136, 137, 149, 167, 174, 188, 195, 196, 203, 216, 223, 236, 238, 244, 245, 258, 258, 262]}, "(0, ζ, 0)": {"ζ = 0": [0, 0, 0, 63, 72, 76, 76, 81, 83, 89, 105, 122, 125, 131, 132, 145, 149, 153, 156, 166, 167, 174, 209, 216, 225, 226, 230, 235, 241, 243, 257, 265, 267], "ζ = 1/2*": [25, 34, 52, 60, 72, 74, 81, 82, 86, 88, 99, 107, 111, 131, 134, 142, 146, 150, 151, 172, 175, 192, 207, 219, 222, 224, 226, 235, 240, 244, 258, 261, 261], "ζ = 1": [42, 55, 57, 62, 69, 74, 80, 86, 90, 93, 96, 99, 100, 126, 128, 136, 137, 149, 167, 174, 188, 195, 196, 203, 216, 223, 236, 238, 244, 245, 258, 258, 262]}, "(0, 0, ζ)": {"ζ = 0": [0, 0, 0, 63, 72, 76, 76, 81, 83, 89, 105, 122, 125, 131, 132, 145, 149, 153, 156, 166, 167, 174, 209, 216, 225, 226, 230, 235, 241, 243, 257, 265, 267], "ζ = 1/4*": [21, 23, 49, 65, 70, 71, 73, 82, 83, 89, 104, 113, 123, 127, 133, 143, 145, 146, 155, 169, 173, 175, 204, 216, 223, 228, 231, 232, 241, 247, 252, 256, 281], "ζ = 1/2": [33, 38, 60, 62, 66, 72, 82, 82, 82, 90, 91, 107, 116, 121, 130, 139, 140, 144, 155, 170, 176, 183, 200, 219, 220, 230, 232, 233, 240, 246, 251, 255, 289]}}, "density_of_states": {"bin_width_cm-1": 20, "percent_of_modes": [0, 2, 7, 13, 12, 6, 7, 11, 6, 6, 7, 10, 11, 3, 0]}, "mean_frequency_cm-1": 151, "mean_frequency_by_element_cm-1": {"Ag": 76, "Mn": 136, "Sb": 117, "S": 190}, "debye_temperature_of_the_mean_frequency_K": 289, "widest_gap_cm-1": 0, "zero_point_energy_meV_per_atom": 28.0, "vibrational_free_energy_meV_per_atom": {"50 K": 27, "100 K": 22, "200 K": 1, "298 K": -32, "600 K": -177, "1000 K": -428}, "vibrational_entropy_J_per_K_mol_atoms": {"50 K": 4.8, "100 K": 13.7, "200 K": 27.6, "298 K": 36.8, "600 K": 53.7, "1000 K": 66.4}, "isochoric_heat_capacity_J_per_K_mol_atoms": {"50 K": 8.7, "100 K": 16.9, "200 K": 22.3, "298 K": 23.7, "600 K": 24.6, "1000 K": 24.8}, "isochoric_specific_heat_at_298_K_J_per_g_K": 0.369, "mean_on_site_force_constant_N_per_m": {"Ag": 42, "Mn": 68, "Sb": 121, "S": 74}, "rms_displacement_along_one_axis_at_298_K_Å": {"Ag": 0.129, "Mn": 0.114, "Sb": 0.098, "S": 0.113}, "rms_displacement_along_one_axis_at_0_K_Å": {"Ag": 0.048, "Mn": 0.052, "Sb": 0.039, "S": 0.057}, "rms_displacement_by_axis_at_298_K_Å": {"Ag": {"a": 0.14, "b": 0.131, "c": 0.119}, "Mn": {"a": 0.101, "b": 0.103, "c": 0.129}, "Sb": {"a": 0.09, "b": 0.093, "c": 0.109}, "S": {"a": 0.115, "b": 0.113, "c": 0.112}}}, "ground_state": {"method": "r²SCAN", "program": "dft", "energy_above_hull_meV_per_atom": 56, "magnetic_order": "antiferromagnetic", "kind_of_order_is_decided_in_this_method": false}, "notes_on_the_results": {"notes": ["For the interpolation, each force constant is shared among its pair's periodic images, with weights that fall as the seventh power of their distance, and the shares are then adjusted to meet Born and Huang's conditions of rotational invariance and zero stress. That leaves the modes at the superlattice's own wavevectors as they were calculated.", "The zone's boundary is listed only where a wave doubles the cell. The softest mode there has 50% of its kinetic energy on Sb and 42% on S, and moves the atoms mostly along b. S moves furthest.", "The spectrum has no gap wider than 6 cm⁻¹.", "The forces are those of its calculated antiferromagnetic order at 0 K.", "The dispersion's lines are in the reciprocal axes of the conventional cell, and run from Γ up to the wave that doubles the primitive cell. A point with * is interpolated, which is least sure for the lowest branches, and can make a real mode imaginary, or an imaginary one real.", "The remaining notes are on the crystal's structure and ground state.", "The magnetic order is undecided, since the lowest states are too close to rank with confidence."]}, "run_times": {"this_property": ["r²SCAN single point, 101 runs (spin-polarised): from 48 s (22 atoms, 128 k-points) to 9.4 min (44 atoms, 64 k-points) on 16 vCPUs, summing to 4.1 h.", "phonopy, phonon spectrum and thermal properties from given force constants (11 atoms): 2 s on 4 vCPUs (Intel Xeon).", "phonopy, phonon spectrum and thermal properties from given force constants (11 atoms): 3 s on 1 vCPU (Intel Xeon).", "phonopy, phonon density of states from given force constants (11 atoms): 1 s on 1 vCPU (Intel Xeon).", "phonopy, phonon dispersion from given force constants (11 atoms): 1 s on 1 vCPU (Intel Xeon).", "Together these used 65 vCPU-hours."]}}